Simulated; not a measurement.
{"formula": "Cd2BeO3", "space_group": "Cmc2_1", "property": "orbital make-up of the electronic states", "method": {"name": "r²SCAN, with Löwdin's projections of the states", "program": "our DFT code", "known_error": "In our tests on 61 crystals, our DFT code and VASP agreed within 0.05 eV on a centre and 1 point on a share nine times in ten, but another choice of orbitals often changes a share by 10 to 60% of itself, and typically moves a centre by 0.1 eV, or by 0.3 for an early metal's d and 0.7 for a metal's p."}, "notes": ["Our DFT code projects the states on free atoms' orbitals, made orthogonal by Löwdin's method, and our own script averages over energy, so counts and shares are approximate.", "A shell's centre is the mean energy of the middle 80% of its filled states, over all its element's atoms, and its marks are the means around their 10% and 90% points. Its count includes its share of the bonds, so a formally empty shell has one too.", "What a shell has below the lowest energy that is counted, as in the 2s bands of N, O and F, is left out, so its count can be short.", "In our tests against measurement (in arXiv:1505.05245 and arXiv:2007.11150), r²SCAN put the d states of Zn and Cd 1.6 to 3.2 eV too high.", "Energies are from the valence-band top, and states are counted down to −12 eV, or −17 for Cd 4d. A shell may have gaps between its marks, so its centre is a mean and needn't be a level. Weight in a distant band can pull a mark far out, and the centre too.", "The shares of the highest filled and the lowest empty state are means over any states that are degenerate with them. Those within 0.3 eV can differ, since a flatter band nearby can outweigh that state.", "The remaining notes are on the crystal's structure and ground state.", "The gap of an oxide of Zn, Cd, In or tetravalent Sn in r²SCAN is often half the real one."], "caution": "Some of these results are doubtful; see the notes after them.", "structure": {"cell": {"a": 10.066, "b": 5.78, "c": 4.972}, "sites": [["Cd", "8b", 0.1554, 0.186, 0], ["Be", "4a", 0, 0.3484, 0.4795], ["O", "4a", 0, 0.4127, 0.1562], ["O", "8b", 0.1367, 0.1936, 0.5453]], "relaxed_in": "r²SCAN", "starting_structure": "a calculated one from the Alexandria database"}, "values": {"filled_shells": {"Cd 4d": {"electrons_per_atom": 9.9, "centre_eV": -6.71, "lower_mark_eV": -7.2, "upper_mark_eV": -5.1}, "O 2p": {"electrons_per_atom": 5.2, "centre_eV": -2.2, "lower_mark_eV": -5.4, "upper_mark_eV": -0.5}}, "shares_within_0.3_eV_of_the_valence_band_top_percent": {"O 2p": 90, "Cd 4d": 8, "the rest": 2}, "shares_within_0.3_eV_of_the_conduction_band_bottom_percent": {"O 2p": 21, "Cd 4d": 1, "the rest": 78}, "shares_of_the_highest_filled_state_percent": {"O 2p": 90, "Cd 4d": 8, "the rest": 1}, "shares_of_the_lowest_empty_state_percent": {"O 2p": 16, "the rest": 84}}, "ground_state": {"method": "r²SCAN", "program": "our DFT code", "energy_above_hull_meV_per_atom": 82, "magnetic_order": "none"}, "notes_on_the_results": {"notes": ["The rest of the states lies in shells that aren't named, such as most elements' outer s, or in no orbital, as between the atoms. At the conduction-band bottom it is so large that the named shells are a poor description. Most metals' empty p shells aren't projected on, so their neighbours' counts and shares take in part of that weight."]}, "run_times": {"this_property": ["Our DFT code, r²SCAN single point with density of states (12 atoms, 5×5×5 k-mesh, 11×11×11 k-mesh for the density of states): 23 s on 16 vCPUs (Intel Xeon)."]}}